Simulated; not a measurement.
{"step": "Ir(MeCp)(cod)* → Ir(cyclo[C(CH2)CHCHCHCH])(cod)* + H*", "covered_by": "NH*, 6 in the cell, or 3.7 a nm²", "abbreviations": {"MeCp": "methylcyclopentadienyl, C6H7", "cod": "1,5-cyclooctadiene, C8H12"}, "face": "Ir(111)", "about": "Part of a network of reactions for the thermal atomic layer deposition of Ir on itself. The slab was cut from the crystal at rev-vdW-DF2's lattice (a = 3.859 Å), and is 11.1 Å thick, with its lowest 67% of atoms held. In rev-vdW-DF2's tests of this slab with Cl, CO and an adatom, a finer k-mesh than the energies' moved an energy of adsorption by up to 0.02 eV (1.0%), a wider cell (where the site was the same) by 0.05 eV (2.3%), and more held layers by 0.06 eV (2.9%), where the percentages are of those energies' mean size.", "method": "Plane-wave PAW DFT in our DFT code. rev-vdW-DF2 made the structures and vibrations, from starts that learned potentials proposed, and r²SCAN+rVV10, optB88-vdW and RPBE are single points on those structures. optB88-vdW is close kin to rev-vdW-DF2, so their agreement shows little. RPBE has no dispersion, so it binds large fragments too weakly, to the slab and to each other. A star marks what is adsorbed. Energies are electronic, with no zero-point energy unless they say so. PET-MAD ran with D3 dispersion. The slab is Ir150, with its lowest 100 atoms held, in a cell of 1.61 nm² by 32.5 Å, with a dipole correction. Its k-mesh is 2×2 shifted for structures and 3×3 shifted for energies, which are extrapolated from a Gaussian smearing of 0.2 eV. Each energy had a search for lower electronic states. rev-vdW-DF2's also tested for a magnet, and the other methods have spin only where it found one. In a bond or a structure the slab's atoms are marked (s) and the layer's (l), and z is from the slab's highest atom under the layer alone. Atoms count as bonded within 1.22 times the sum of their covalent radii plus 0.1 Å, and hollows of different stacking aren't told apart. Wavenumbers are with the slab held still, so by the reduced mass the stretch of a bond to one of its atoms is too low, by up to about half where that atom is much the lighter. The layer is held still too, so the stretch of a heavy atom's bond to one of its light atoms can be several times too low. The layer's copies are spectators, and whatever the equation names is added to them. Every structure has that same count, which stay whole on the slab but are arranged anew, and its energy is taken against the layer alone, as its own search arranged it, which needn't be the lowest way. What is added can squeeze the spectators into the rest of a small cell, which can cost more than on a wide face at this coverage. Only a metal atom that is added, bare or in a complex, may bond to spectators, and not if one of its ligands is their like. Any other bond to one counts as another species, and so as another step. Whether such a layer would form, or last at a process's temperature, isn't tested here. Each reactant and product is at its lowest found, in a cell of its own with the whole layer. But Ir(MeCp)(cod)* was sought by landing the free molecule, so a lower form may lie behind a barrier. A path may pass through such a form, and the values still count from the given one.", "the_layer_alone_in_rev-vdW-DF2": {"copies_by_their_bonds": {"N to 3 Ir": 6}}, "search": "The learned potential PET-MAD began 18 scans and 40 guesses with the bonds half made, tried tops in 112 further arrangements of the spectators, and refined the lowest. DFT tried 3 of its lowest paths, and a lower one may exist. Moves between sites, of the spectators too, are taken to be faster than the step.", "known_errors": ["Against 15 barriers of small molecules on Ru, Rh, Ir and NiAl, derived from measurements (three are those of functionals that match molecular beams, one of them RPBE), the mean absolute error was 0.41 eV (46% of the mean size) in rev-vdW-DF2, 0.50 (55%) in r²SCAN+rVV10, 0.35 (39%) in optB88-vdW and 0.16 (18%) in RPBE. On average rev-vdW-DF2 put the 7 from the gas 0.56 eV (77%) too low, the 5 splittings on the surface 0.29 eV (31%) too low and the 3 recombinations 0.28 eV (22%) too high. In rev-vdW-DF2, 29 differences between them of over 0.2 eV (0.87 on average) were 58% off, and 86% had the right sign. So rev-vdW-DF2 missed our pass mark (0.2 eV and 25%, with differences under 50% off and 85% right in sign). RPBE met it. Trends between faces are barely tested. No measured case had a halogen, a precursor or a large ligand, or was on Mo or a silicide.", "In all 26 whole reactions that were checked against tabulated enthalpies (of metal halides, carbonyls and RuO₄), all four methods put the way from the gaseous precursor to the film too far uphill, by a mean 1.6 to 1.9 eV a molecule (47% to 57% of the mean size). Their spread doesn't show this error, and how it's shared among the steps is unknown.", "That check is of clean faces. Among spectators only two values were checked, water's binding among O on Ru and CO's barrier to burning among O on Rh (with 0.44 of a layer, against the measured 0.5), and the mean absolute error was 0.18 eV (20% of the mean size) in rev-vdW-DF2, 0.33 (37%) in r²SCAN+rVV10, 0.18 (21%) in optB88-vdW and 0.27 (30%) in RPBE. These are too few for a pass.", "A lower arrangement may exist. A fragment that is no step's reactant has seldom had such a start.", "Of 161 random states and tops on covered faces, a search twice as long from another seed found one lower by over 0.1 eV for 29 (18%), by 1.12 eV at most, and only a higher one for 25. It found one for 1 of the 2 that had none.", "In 14 random cases with no spin in the narrower cells, VASP's r²SCAN+rVV10 gave the saddles' heights over their two ends within 0.008 eV of this program's on average (1.0% of their mean size), and 0.04 eV at worst."], "outcome": "The top is a saddle that was converged on DFT's forces, with a negative curvature along its mode. DFT relaxations from its two sides gave the structures before and after it. Those could stop at 0.05 eV/Å, so either may be a shelf and no true minimum.", "top_above_the_reactants_eV": {"covered": {"rev-vdW-DF2": 1.2, "r²SCAN+rVV10": 1.11, "optB88-vdW": 1.3, "RPBE": 1.63, "range": "0.52 eV, 40% of their mean size (0.19 eV without RPBE)"}, "clean": {"rev-vdW-DF2": 0.61, "r²SCAN+rVV10": 0.57, "optB88-vdW": 0.7, "RPBE": 0.61}}, "top_above_the_free_molecule_eV": {"covered": {"rev-vdW-DF2": 0.14, "r²SCAN+rVV10": -0.21, "optB88-vdW": 0.02, "RPBE": 1.98, "range": "2.19 eV, 373% of their mean size (0.35 eV without RPBE)", "signs": "differ"}, "clean": {"rev-vdW-DF2": -0.69, "r²SCAN+rVV10": -1.07, "optB88-vdW": -0.67, "RPBE": 1.05}}, "rise_of_the_top_from_the_clean_face_eV": {"rev-vdW-DF2": 0.82, "r²SCAN+rVV10": 0.86, "optB88-vdW": 0.69, "RPBE": 0.92, "range": "0.23 eV, 28% of their mean size (0.17 eV without RPBE)", "signs": "agree"}, "rates": {"about": "By transition-state theory, at kT/h over the highest in free energy of the top and the two sides, with no tunnelling, diffusion or count of equivalent paths. Where two fragments meet, a constant is per site, and is to be multiplied by both coverages. The adsorbate's atoms vibrate harmonically on a rigid slab, with imaginary modes and those under 50 cm⁻¹ raised to that, which understates the entropy of what is loosely bound. They leave out the layer's own vibrations and the entropy of its arrangements. The products apart have no energy here, so no rise to them is counted.", "°C": [200, 300, 400], "forward": {"rev-vdW-DF2_zero_point_change_to_the_top_eV": -0.16, "rev-vdW-DF2_prefactor_over_the_top_at_300_°C_per_s": "1.4e+12", "log10_rate_constant_per_s": {"rev-vdW-DF2": [0.9, 2.9, 4.4], "r²SCAN+rVV10": [1.9, 3.8, 5.0], "optB88-vdW": [0.0, 2.1, 3.7], "RPBE": [-3.6, -0.8, 1.2], "range": [5.5, 4.6, 3.8], "range_without_RPBE": [1.9, 1.7, 1.3]}}, "from_the_gas": {"about": "Of an ideal gas that is trapped at every collision, and then either leaves or takes this step, on 15 sites a nm². It assumes a free way to where the path begins, which may be a ready hole in the layer, so the real chance may be orders of magnitude lower.", "collisions_per_site_and_s_at_10_Pa": [4100.0, 3800.0, 3500.0], "log10_chance_per_collision_if_the_way_in_is_free": {"rev-vdW-DF2": [-6.2, -6.1, -5.9], "r²SCAN+rVV10": [-2.5, -3.0, -3.3], "optB88-vdW": [-5.0, -5.0, -5.0], "RPBE": [-25.8, -22.3, -19.7], "range": [23.3, 19.3, 16.4], "range_without_RPBE": [3.7, 3.1, 2.6]}}}, "in_rev-vdW-DF2": {"apart": {"Ir(MeCp)(cod)*": "no bond to the slab"}, "along_the_path": {"before": {"eV_against_the_top_on_the_structures_mesh": -1.11, "parting_C2–H4_Å": 1.1, "bonded": "no bond to the slab"}, "top": {"eV_against_the_top_on_the_structures_mesh": 0.0, "parting_C2–H4_Å": 1.54, "bonded": "C to 1 Ir; H to 1 Ir"}, "after": {"eV_against_the_top_on_the_structures_mesh": -0.45, "parting_C2–H4_Å": 2.55, "bonded": "C to 1 Ir; H to 2 Ir"}}, "at_the_top": {"bonds_to_the_slab_Å": {"C2–Ir(s)": [2.3], "H4–Ir(s)": [1.62]}, "own_bonds_Å": {"Ir1–C6": 2.25, "C2–C6": 1.49, "Ir1–C7": 2.33, "C6–C7": 1.44, "Ir1–C9": 2.32, "C7–C9": 1.42, "Ir1–C11": 2.22, "C9–C11": 1.44, "Ir1–C13": 2.23, "C6–C13": 1.45, "C11–C13": 1.44, "Ir1–C15": 2.11, "Ir1–C17": 2.13, "C15–C17": 1.44, "C17–C19": 1.53, "C19–C22": 1.54, "Ir1–C25": 2.11, "C22–C25": 1.51, "Ir1–C27": 2.12, "C25–C27": 1.44, "C27–C29": 1.53, "C15–C32": 1.52, "C29–C32": 1.54}, "bader_charge_e": -0.02, "bader_charges_e": {"Ir1": 0.53, "C2": -0.09, "C6": -0.09, "C7": -0.11, "C9": -0.09, "C11": -0.11, "C13": -0.1, "C15": -0.08, "C17": -0.1, "C19": 0.05, "C22": 0.05, "C25": -0.11, "C27": -0.1, "C29": 0.05, "C32": 0.06}, "work_function_eV": {"the_layer_alone": 4.24, "with_it": 3.97}, "wavenumbers_cm-1": "758i 24 33 46 54 58 85 111 134 172 178 198 217 246 270 282 307 321 339 350 393 417 496 500 513 533 571 589 610 656 684 694 764 771 772 787 798 812 823 827 847 866 881 887 893 900 956 960 978 991 996 1008 1021 1035 1057 1071 1080 1090 1135 1148 1158 1181 1200 1211 1219 1222 1271 1276 1299 1301 1306 1326 1337 1349 1366 1388 1390 1406 1422 1430 1431 1440 1463 2055 2767 2847 2853 2891 2919 2934 2940 2942 2962 2971 2981 2992 3002 3014 3092 3127 3140 3146", "to_the_nearest_spectators_Å": ["H31–H(l) 2.54", "H28–H(l) 2.58", "H8–N(l) 2.58"], "structure_Å": "Ir1 0.00 0.00 4.59; C2 -2.43 0.76 2.35; H3 -2.32 1.83 2.58; H4 -1.12 0.56 1.55; H5 -3.50 0.55 2.16; C6 -1.97 -0.08 3.50; C7 -1.47 -1.43 3.48; H8 -1.23 -1.98 2.57; C9 -1.33 -1.88 4.82; H10 -0.95 -2.85 5.13; C11 -1.75 -0.82 5.69; H12 -1.79 -0.86 6.78; C13 -2.19 0.29 4.88; H14 -2.64 1.21 5.23; C15 1.04 0.82 6.23; H16 0.48 0.68 7.16; C17 1.76 -0.33 5.75; H18 1.66 -1.24 6.35; C19 3.09 -0.21 4.99; H20 3.63 0.69 5.35; H21 3.73 -1.06 5.25; C22 2.86 -0.15 3.47; H23 2.95 -1.16 3.05; H24 3.65 0.45 2.96; C25 1.49 0.38 3.14; H26 1.13 0.07 2.13; C27 0.96 1.63 3.62; H28 0.27 2.15 2.94; C29 1.78 2.54 4.53; H30 1.55 3.60 4.30; H31 2.86 2.41 4.31; C32 1.49 2.25 6.01; H33 2.36 2.49 6.65; H34 0.67 2.91 6.35; Ir(s) -1.90 0.53 0.12; H(l) 3.56 3.68 2.23; H(l) -0.54 4.49 2.26; N(l) 0.87 -2.61 1.22"}}, "notes": ["Ir(MeCp)(cod)* is bound differently on the clean face (C to 1 Ir), so the two faces' values are of unlike states.", "In RPBE the reactant lies above the free molecule at this structure, so barriers and rates from that state mean little there."], "doubts": ["The barrier to getting through the layer from the gas has no estimate here, and may be what limits this step."], "run_times": ["a search for a fragment's layers with the learned potential PET-MAD (200 atoms): 5,851 s on 16 vCPUs (AMD EPYC).", "anneals by molecular dynamics, and relaxations with a learned potential, and not DFT (162 atoms): 202 s on one shared H100.", "relaxations with a learned potential, and not DFT (162 atoms): 1 s on one shared H100.", "rev-vdW-DF2 relaxation of a slab in our DFT code, 5 runs (162 atoms): 219 to 295 s each on 16 vCPUs (AMD EPYC).", "a run of our DFT code that needed more memory, 3 runs (162 to 196 atoms): 325 to 700 s each on 16 vCPUs (AMD EPYC, Intel Xeon).", "rev-vdW-DF2 single point on a slab in our DFT code, with a search for lower electronic states, 3 runs (162 to 196 atoms): 862 to 880 s each on 32 vCPUs (AMD EPYC).", "a search for a fragment's poses with the learned potential PET-MAD (184 atoms): 1,918 s on 16 vCPUs (AMD EPYC).", "a search for a step's saddles with the learned potential PET-MAD, 2 runs (184 to 196 atoms): 2,524 to 2,855 s each on 16 vCPUs (AMD EPYC).", "a search for a fragment's poses among spectators with the learned potential PET-MAD (196 atoms): 1,055 s on 16 vCPUs (Intel Xeon).", "rev-vdW-DF2 search for a saddle and its ends in our DFT code, with the learned potential PET-MAD choosing the steps (196 atoms): 5,110 s on 16 vCPUs (AMD EPYC).", "r²SCAN+rVV10 single point on a slab in our DFT code, with a search for lower electronic states, 2 runs (162 to 196 atoms): 1,064 to 1,736 s each on 16 vCPUs (AMD EPYC, Intel Xeon).", "optB88-vdW single point on a slab in our DFT code, with a search for lower electronic states, 2 runs (162 to 196 atoms): 295 to 791 s each on 16 vCPUs (AMD EPYC, Intel Xeon).", "RPBE single point on a slab in our DFT code, with a search for lower electronic states, 2 runs (162 to 196 atoms): 238 to 247 s each on 16 vCPUs (AMD EPYC).", "rev-vdW-DF2 single point on a slab in our DFT code, with a search for lower electronic states (162 atoms): 137 s on 16 vCPUs (AMD EPYC).", "rev-vdW-DF2 force constants of an adsorbate by finite differences in our DFT code, 6 runs (196 atoms): 2,158 to 2,751 s each on 16 vCPUs (AMD EPYC, Intel Xeon)."]}